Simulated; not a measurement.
{"formula": "Sr4NF5", "space_group": "Immm", "property": "effective masses", "method": {"name": "r²SCAN without spin–orbit coupling or phonons, as the bare bands' conductivity masses, averaged over each edge's carriers at 300 K", "program": "The DFT code and BoltzTraP2 26.3.1", "known_error": "We have no test on bands as narrow as its holes', whose masses depend strongly on the functional, and whose real carriers often hop as small polarons, while in our tests the electrons' masses of 12 semiconductors were 8% off HSE06's."}, "notes": ["A carrier's mass is the harmonic mean over directions.", "The distance to the next band is the least at one k-point, among the states within 0.1 eV of the edge.", "Values are capped at 50 mₑ. A heavier mass is only rough, and the interpolation's noise can make it far too light.", "Coordinates of k are in the reciprocal axes of the conventional cell.", "The remaining notes are on the crystal's structure and ground state.", "The gap of a halide in r²SCAN is typically 25 to 35% too narrow, by our tests."], "structure": {"cell": {"a": 3.83, "b": 6.911, "c": 13.819}, "sites": [["Sr", "4g", 0, 0.2524, 0], ["Sr", "4i", 0, 0, 0.3065], ["N", "2c", 0.5, 0.5, 0], ["F", "2b", 0, 0.5, 0.5], ["F", "8l", 0, 0.2699, 0.1772]], "relaxed_in": "r²SCAN", "starting_structure": "a calculated one from the Alexandria database"}, "values": {"electron_mass_mₑ": 0.49, "electron_masses_by_direction_mₑ": {"along a": 0.47, "along c": 0.5, "along b": 0.52}, "electron_density_of_states_mass_mₑ": 0.48, "effective_density_of_conduction_states_at_300_K_per_cm3": 8.5e+18, "conduction_bottom_at": "Γ", "distance_to_the_next_conduction_band_eV": 1.07, "hole_mass_mₑ": 5.7, "hole_masses_by_direction_mₑ": {"along a": 2.0, "along b": "over 50", "along c": "over 50"}, "hole_density_of_states_mass_mₑ": 10, "effective_density_of_valence_states_at_300_K_per_cm3": 8.3e+20, "valence_top_at": "zone-boundary point k = (0.5, 0, 0.5)", "distance_to_the_next_valence_band_eV": 0.39}, "ground_state": {"method": "r²SCAN", "program": "dft", "energy_above_hull_meV_per_atom": 54, "magnetic_order": "none"}, "notes_on_the_results": {"notes": ["Holes, whose edge lies at the zone-boundary point k = (0.5, 0, 0.5): 1.99 mₑ along a, 56 along b and 1200 along c, with a harmonic mean of 5.75. Their density-of-states mass, with all bands and valleys, is 10.3 mₑ. At the edge's own wavevector, the next band lies 0.54 eV lower. Among the states within 0.1 eV of the edge, that vertical distance falls to about 0.39 eV."]}, "run_times": {"this_property": ["r²SCAN single point with band energies, 3 runs (10 atoms, 48 k-points): from 6 s (bands at 1 k-point) to 13 s (bands at 81 k-points) on 4 vCPUs (AMD EPYC), summing to 32 s.", "r²SCAN single point with band energies, 3 runs (10 atoms, 48 k-points): from 9 s (bands at 320 k-points) to 15 s (bands at 262 k-points) on 16 vCPUs (AMD EPYC), summing to 33 s.", "BoltzTraP2, band interpolation and Boltzmann transport (10 atoms, 3 bands, 363 irreducible k-points): 4 s on 4 vCPUs (AMD EPYC).", "Together these used 11 vCPU-minutes."]}}